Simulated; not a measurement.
{"formula": "MoO3", "space_group": "Pnma", "property": "the optical frequencies, with the atoms that move in each", "method": {"name": "lattice dynamics at Γ, starting from the crystal as relaxed in r²SCAN0", "program": "our DFT code", "run_in": "r²SCAN0", "as_run": ["Our DFT code calculated the vibrations at Γ by perturbation theory in r²SCAN0, for the relaxed crystal. The force constants come from a coarser k-mesh than usual, and are corrected by the change that r²SCAN shows between the two."], "in_general": "The harmonic frequencies at the zone centre of the primitive cell are calculated in the ground state's own method and magnetic order, for a metal or an insulator. They leave out the longitudinal shift, anharmonicity and the rest of the zone, so they can't show that a crystal is stable. Against 15 or more crystals' measurements, r²SCAN's and HSE06's highest frequency was typically 2 or 3% off, more if soft. Our DFT code gives the force constants, or VASP the forces on displaced atoms, from which our own scripts take them. The scripts impose the crystal's symmetry and the acoustic sum rule, and find the modes."}, "notes": ["Our DFT code calculated the vibrations at Γ by perturbation theory in r²SCAN0, for the relaxed crystal. The force constants come from a coarser k-mesh than usual, and are corrected by the change that r²SCAN shows between the two."], "structure": {"cell": {"a": 14.474, "b": 3.65, "c": 3.903}, "sites": [["Mo", "4c", 0.0995, 0.25, 0.0806], ["O", "4c", 0.0854, 0.25, 0.518], ["O", "4c", 0.2125, 0.25, 0.0345], ["O", "4c", 0.4375, 0.25, 0.5005]], "relaxed_in": "r²SCAN0", "starting_structure": "a measured one from the Crystallography Open Database"}, "values": {"lowest_optical_vibration_at_Γ_in_cm⁻¹": 30, "highest_vibration_at_Γ_without_the_longitudinal_shift_in_cm⁻¹": 1124}, "notes_on_the_results": {"notes": ["Optical vibrations at Γ in cm⁻¹, each with the element that has the largest share of its kinetic energy: 30 (67% Mo), 43 (70% Mo), 48 (69% Mo), 80 (70% Mo), 93 (75% Mo), 114 (72% Mo), 127 (82% Mo), 145 (70% Mo), 146 (70% Mo), 197 (99% O), 209 (90% O), 230 (96% O), 231 (97% O), 244 (98% O), 245 (100% O), 254 (99% O), 268 (99% O), 277 (71% O), 289 (77% O), 293 (84% O), 300 (84% O), 356 (87% O), 358 (89% O), 360 (88% O), 364 (84% O), 377 (92% O), 381 (95% O), 382 (89% O), 388 (91% O), 463 (81% O), 494 (90% O), 495 (90% O), 518 (84% O), 552 (96% O), 552 (96% O), 668 (98% O), 668 (98% O), 825 (89% O), 836 (89% O), 837 (90% O), 839 (89% O), 1065 (88% O), 1120 (85% O), 1122 (85% O), 1124 (85% O). In a polar crystal these are the transverse frequencies.", "Each element's frequency in cm⁻¹, if one of its atoms moved in every primitive cell, all in step, with the other atoms held, as a root mean square over sites and directions: Mo 345 and O 545. That leaves out the forces between an atom and its own copies, the nearest 3.7 Å away, so an atom that moved alone could be far faster. The root mean square of all the frequencies at Γ, with the three acoustic ones as zero, is 503 cm⁻¹."]}, "run_times": {"this_calculation": ["Our DFT code, r²SCAN0 DFPT Γ-point phonons with their ground state (16 atoms, 18 k-points): 9.5 min on 16 vCPUs (AMD EPYC).", "Our DFT code, r²SCAN DFPT Γ-point phonons with their ground state, 2 runs (16 atoms): 40 s (18 k-points) and 2.9 min (50 k-points) on 16 vCPUs.", "Together these used 3.5 vCPU-hours."]}}